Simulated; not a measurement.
{"formula": "Mg2AuIn8", "space_group": "P4/mmm", "property": "optical response and colour of a metal", "method": {"name": "r²SCAN", "program": "dft", "known_error": "In our tests on 21 metals, its reflectance near 633 nm missed the measured one by 4 percentage points in the median, but by 19 to 28 in copper, TiN and AuAl₂, and in an earlier test by 38 in VN."}, "notes": ["The spectrum is that of independent particles, without local fields or spin–orbit coupling. The free electrons' damping isn't calculated, but taken as 0.1 eV. The transitions between bands are smeared by 0.1 eV, and their lifetimes, which would smooth peaks and dips, are left out.", "A reflectance is a flat surface's at normal incidence, and the colour is that of its mirror reflection in daylight. They and ε are means over polarisations. The film is free-standing and has that mean ε, and the sunlight is AM1.5G. The sphere is far smaller than the wavelength, and a value for a range is a mean over photon energy.", "The lowest plasmon is taken as the first energy at which ε₁ rises through zero with an ε₂ under 2, or under 5 if that zero is sharp. The strongest peak of energy loss can lie far higher. Over 8 eV ε₁ often grazes zero, so the plasmon can be many eV wide, and another zero could have counted. Its energy hasn't been tested against measurement."], "values": {"unscreened_plasma_energy_of_free_electrons_eV": 7.56, "least_unscreened_plasma_energy_over_polarisations_eV": 7.16, "polarisation_of_plasmon_and_onset": "none, as they are those of the mean ε", "lowest_plasmon_eV": 11.06, "interband_onset_eV": null, "reflectance_percent": {"450 nm": 88, "550 nm": 87, "633 nm": 87, "650 nm": 87}, "permittivity_at_633_nm": {"ε1": -39, "ε2": 19}, "interband_ε2": {"0.5 eV": 179, "0.75 eV": 103, "1 eV": 58, "1.25 eV": 50, "1.5 eV": 40, "2 eV": 17, "3 eV": 4.8, "5 eV": 1.3}, "plasmonic_quality_−ε1/ε2_at_633_nm": 2.0, "colour_CIELAB": {"L*": 95, "a*": 0, "b*": 0, "C*": 0}, "sunlight_absorbed_by_an_opaque_piece_percent": 13, "daylight_through_a_10_nm_film_percent": 14, "width_of_hyperbolic_range_eV": 0.0, "absorption_of_a_small_sphere_in_water_um2_per_um3": {"400 to 700 nm": 4.6, "700 to 1350 nm": 1.3}, "mean_interband_ε2_from_800_to_2500_nm": 77}, "structure": {"cell": {"a": 4.595, "c": 12.622}, "sites": [["Mg", "2g", 0, 0, 0.3262], ["Au", "1a", 0, 0, 0], ["In", "2e", 0, 0.5, 0.5], ["In", "2h", 0.5, 0.5, 0.3128], ["In", "4i", 0, 0.5, 0.1365]], "relaxed_in": "r²SCAN", "starting_structure": "a guess, made by putting other elements into a known structure and scaling its cell"}, "ground_state": {"method": "r²SCAN", "program": "dft", "energy_above_hull_meV_per_atom": 72, "magnetic_order": "none"}, "notes_on_the_results": {"notes": ["The free electrons' plasma energy is 7.56 eV (7.7 across c and 7.2 along c). With the transitions between bands, the lowest plasmon lies at 11.06 eV, where the mean ε₁ rises through zero and ε₂, with the free electrons' part, is 0.33.", "The mean ε₂ of the transitions between bands is already over 1 at 0.3 eV, the lowest energy that is looked at, so no onset is given. A clear window, in which it stays under 1 just above the plasmon, is looked for only where the plasmon lies under 5 eV.", "The absorption of a small sphere of it in water has no strong, clear peak between 0.5 and 5 eV, but rises to 163 μm² per μm³ by 5 eV. The sphere's plasmon needs ε₁ near −3.5 and a small ε₂."]}, "run_times": {"this_property": ["r²SCAN single point with independent-particle optics (11 atoms, 256 k-points, 128-point k-mesh for the optics, 150 bands, k·p interpolation between the k-points): 2.3 min on 4 vCPUs (AMD EPYC)."]}}